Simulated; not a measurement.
{"material": "Al0.67Sc0.33N with B on 8.33% of the cation sites, as a (0001) film at +3% biaxial strain", "wanted": "its permittivity, stiffness and piezoelectric constants", "series": ["Wurtzites with 4 B on cation sites, in a cell of 48 formula units, as a film at +3% strain: the host changes", "Al0.67Sc0.33N with 4 B on cation sites, in a cell of 48 formula units, as a film: the strain changes", "Al0.67Sc0.33N with 4 X on cation sites, in a cell of 48 formula units, as a film at +3% strain: the element X changes", "Al0.67Sc0.33N with n B on cation sites, in a cell of 48 formula units, as a film at +3% strain: the number n changes"], "method": "Plane-wave PAW DFT in our DFT code, at 0 K, in a neutral periodic cell of 48 formula units, Al28Sc16B4N48, with a smooth cutoff centred at 570 eV (510 in HSE06). Structures were searched with the learned potential PET-MAD, and relaxed on the forces of r²SCAN+rVV10. The cations are in one fixed quasi-random arrangement. The film is a bulk cell with no surfaces, whose plane is held at this strain from the same composition's stress-free wurtzite phase (positive is tensile). Its height is free. Values in r²SCAN, PBEsol and LDA are each relaxed again in that functional, on its own lattice. Gaps are between the last filled and the first empty level on four k-points that include Γ, after a search for lower electronic states, and HSE06's are on the r²SCAN+rVV10 structures. Optical permittivities and Born charges are by perturbation theory, on k-points that our DFT code refines. The ions' harmonic response, the stiffness and the Berry phases are by finite differences on the k-point (¼, ¼, ¼).", "definitions": "Permittivities are relative and at fixed strain, stiffnesses are at fixed field, and piezoelectric constants are the proper ones. All are those of one domain, with no part from moving walls, hopping defects or a change of phase. Axis 3 is c, from a cation to the anion that it bonds along c, and the tensors are averaged about it. d33f = e33/C33 and e31f = e31 − e33·C13/C33 are a clamped film's, kt² = e33²/(e33² + ε₀·ε33·C33), and the sound speed is the longitudinal one at open circuit. Stiffnesses are the slopes of the stress in the strained state, and C13 is that of σ3. The effective polar frequency is that at which one vibration with all the Born charges' strength would give the ions' part of the permittivity. The shifts are means along axis 3, for a field or a strain along it, and linearity is tested only there. Coordinations are Hoppe's effective ones.", "known_errors": ["Mean errors of r²SCAN+rVV10 against measurements at room temperature, with marks that were set beforehand: undoped wurtzites' stiffness, 5% on 15 values (mark 10%); undoped wurtzites' piezoelectric constants, 17% on 6 values (mark 20%); undoped wurtzites' static permittivity, 8% on 5 values (mark 15%); AlScN's stiffness, 5% on 14 values (mark 10%) and 8% on 6 changes with doping (mark 50%); AlScN's piezoelectric constants e, 10% on 11 values (mark 20%) and 22% on 2 changes with doping (mark 50%); AlScN's piezoelectric constants d, 13% on 7 values (mark 30%); d33 in wurtzite alloys other than AlScN, 57% on 4 values (mark 30%), which misses; their gain in d33, 37% on 6 changes with doping (mark 50%); AlN alloys' coupling, 36% on 7 values (mark 30%) and 65% on 2 changes with doping (mark 50%), which misses; AlN alloys' sound speed, 6% on 5 values (mark 7%) and 20% on 3 changes with doping (mark 50%); AlN alloys' static permittivity, 19% on 8 values (mark 20%); wurtzites' optical permittivity, 12% on 11 values (mark 10%) and 37% on 5 changes with doping (mark 50%), which misses.", "For AlN and its alloys alone, the sizes were off by these amounts: static permittivity −35 to +15% (9 values); constants e −13 to +24% (14 values); constants d −22 to +28% (9 values); coupling −4 to +94% (7 values); stiffness −16 to +14% (19 values); optical permittivity −6 to −3% (3 values).", "Most alloys' measured values are films' or resonators', and laboratories differ by up to about half, so that error may not all be the method's. Strained films, GaN's piezoelectric constants and hosts other than AlN, GaN and ZnO weren't checked against measurements.", "Against denser k-meshes, in three alloys, the semilocal permittivities, stiffnesses and e33 moved by 0.2% at most, and the shears' e by under 2%.", "In 8 polar cells VASP, along our DFT code's patterns of shifts, differed on average by 12.6% in the ions' part of ε33, 1.2% in e33 and 0.3% in C33.", "In 12 nitride alloys, the standard deviation between two or three quasi-random arrangements was 0 to 8% in e33, 1 to 12% in d33f and 0 to 5% in ε33."], "doubts": ["Some of these results are doubtful; see the notes after them."], "phases": {"wurtzite": {"static_permittivity_33": {"r²SCAN+rVV10": 18.53, "r²SCAN": 18.54, "PBEsol": 21.66, "LDA": 21.84}, "static_permittivity_11": {"r²SCAN+rVV10": 10.6, "r²SCAN": 10.66, "PBEsol": 11.22, "LDA": 11.01}, "optical_permittivity_33": {"r²SCAN+rVV10": 5.51, "r²SCAN": 5.47, "PBEsol": 6.13, "LDA": 6.1}, "optical_permittivity_11": {"r²SCAN+rVV10": 5.18, "r²SCAN": 5.16, "PBEsol": 5.67, "LDA": 5.63}, "e33_C_per_m2": {"r²SCAN+rVV10": 3.42, "r²SCAN": 3.22, "PBEsol": 3.97, "LDA": 4.27}, "e31_C_per_m2": {"r²SCAN+rVV10": -0.65, "r²SCAN": -0.62, "PBEsol": -0.77, "LDA": -0.85}, "e15_C_per_m2": {"r²SCAN+rVV10": -0.08, "r²SCAN": -0.07, "PBEsol": -0.09, "LDA": -0.1}, "d33f_pm_per_V": {"r²SCAN+rVV10": 23.82, "r²SCAN": 21.9, "PBEsol": 34.22, "LDA": 36.65}, "e31f_C_per_m2": {"r²SCAN+rVV10": -3.59, "r²SCAN": -3.23, "PBEsol": -5.07, "LDA": -5.82}, "thickness_coupling_kt2_percent": {"r²SCAN+rVV10": 33.2, "r²SCAN": 30.0, "PBEsol": 41.5, "LDA": 44.7}, "C33_GPa": {"r²SCAN+rVV10": 144, "r²SCAN": 147, "PBEsol": 116, "LDA": 117}, "C11_GPa": {"r²SCAN+rVV10": 278, "r²SCAN": 276, "PBEsol": 267, "LDA": 282}, "C12_GPa": {"r²SCAN+rVV10": 131, "r²SCAN": 125, "PBEsol": 133, "LDA": 144}, "C13_GPa": {"r²SCAN+rVV10": 123, "r²SCAN": 119, "PBEsol": 126, "LDA": 136}, "C44_GPa": {"r²SCAN+rVV10": 120, "r²SCAN": 118, "PBEsol": 116, "LDA": 122}, "sound_speed_along_c_km_per_s": {"r²SCAN+rVV10": 8.04, "r²SCAN": 7.98, "PBEsol": 7.69, "LDA": 7.82}, "gap_eV": {"r²SCAN+rVV10": 2.46, "r²SCAN": 2.5, "PBEsol": 1.97, "LDA": 1.89, "HSE06": 3.31}, "lattice_constants_A": {"r²SCAN+rVV10": [3.342, 4.713], "r²SCAN": [3.345, 4.742], "PBEsol": [3.35, 4.653], "LDA": [3.326, 4.588]}, "what_explains_them_in_r²SCAN+rVV10": {"c_over_a": 1.41, "mean_u": 0.4212, "least_and_most_buckling_of_a_column_A": [-0.08, 0.7], "volume_per_cation_site_A3": 22.8, "density_g_per_cm3": 3.324, "by_element": {"Al": {"coordination": 4.0, "bond_A": 1.924, "bader_charge_e": 2.49, "born_charge_11_33_e": [2.65, 2.87], "shift_against_N_pm_per_MV_per_cm": 0.42, "shift_against_N_pm_per_percent_of_strain": 1.72}, "Sc": {"coordination": 4.3, "bond_A": 2.122, "bader_charge_e": 1.9, "born_charge_11_33_e": [3.08, 3.5], "shift_against_N_pm_per_MV_per_cm": 0.72, "shift_against_N_pm_per_percent_of_strain": 1.92}, "B": {"coordination": 2.9, "bond_A": 1.519, "bader_charge_e": 2.24, "born_charge_11_33_e": [2.36, 2.54], "shift_against_N_pm_per_MV_per_cm": 0.35, "shift_against_N_pm_per_percent_of_strain": 0.27}, "N": {"coordination": 3.2, "bond_A": 1.866, "bader_charge_e": -2.27, "born_charge_11_33_e": [-2.77, -3.05]}}, "mean_stress_in_the_plane_GPa": 7.6, "effective_polar_frequency_11_33_per_cm": [576, 407], "ions'_part_of_the_permittivity_33": {"linear": 13.03, "between fields of ±1 MV/cm": 12.99}, "with_the_ions_clamped": {"e33_C_per_m2": -0.22, "C33_GPa": 344}, "ions'_part_of_e33_C_per_m2": {"linear": 3.64, "between strains of ±0.5%": 3.65}}, "second_code": {"method": "VASP 6.6.1, in r²SCAN+rVV10 at 600 eV on a shifted 2×2×2 k-mesh, from its own forces, stresses and Berry phases at our DFT code's structure, with the ions free only along our DFT code's patterns of shifts", "ions'_part_of_the_permittivity_33": {"our DFT code": 13.03, "VASP": 12.74}, "e33_C_per_m2": {"our DFT code": 3.42, "VASP": 3.43}, "C33_GPa": {"our DFT code": 144, "VASP": 142}}}}, "changes": {"from": "Al0.67Sc0.33N with B on 8.33% of the cation sites, as a (0001) film at 0% biaxial strain", "the wurtzite phase's static permittivity along c": {"r²SCAN+rVV10": 1.67, "r²SCAN": 2.04, "PBEsol": 3.29, "LDA": 3.49, "methods_agree_on_the_sign": "yes"}, "the wurtzite phase's e33, in C/m²": {"r²SCAN+rVV10": 1.28, "r²SCAN": 1.18, "PBEsol": 1.63, "LDA": 1.69, "methods_agree_on_the_sign": "yes"}, "the wurtzite phase's d33 with its plane clamped, in pm/V": {"r²SCAN+rVV10": 12.86, "r²SCAN": 11.51, "PBEsol": 20.52, "LDA": 22.08, "methods_agree_on_the_sign": "yes"}, "the wurtzite phase's thickness coupling kt², in %": {"r²SCAN+rVV10": 19.6, "r²SCAN": 17.3, "PBEsol": 25.0, "LDA": 25.9, "methods_agree_on_the_sign": "yes"}, "the wurtzite phase's C33, in GPa": {"r²SCAN+rVV10": -52, "r²SCAN": -50, "PBEsol": -55, "LDA": -60, "methods_agree_on_the_sign": "yes"}}, "r²SCAN+rVV10_structure_of_the_wurtzite_phase": {"cell_A": [[10.027, 0.0, 0.0], [0.0, 11.579, 0.0], [0.0, 0.0, 9.425]], "fractional_positions": {"Al": "0.0056 0.0089 0.0027; 0.1685 0.2480 0.0134; 0.9983 0.1618 0.2597; 0.9977 0.0108 0.5115; 0.1518 0.2607 0.4946; 0.9955 0.1883 0.7536; 0.1706 0.9355 0.2574; 0.9909 0.4944 0.5057; 0.0113 0.6710 0.7424; 0.1640 0.9255 0.7515; 0.3369 0.1729 0.2657; 0.5058 0.4072 0.2665; 0.5140 0.2484 0.5073; 0.3355 0.4979 0.0168; 0.5015 0.7442 0.9957; 0.5156 0.9191 0.2647; 0.5160 0.7428 0.5159; 0.5109 0.9080 0.7472; 0.8402 0.2378 0.0014; 0.6751 0.1593 0.2602; 0.6799 0.9958 0.5089; 0.8310 0.2572 0.5061; 0.6747 0.1633 0.7529; 0.8499 0.9139 0.2633; 0.6891 0.4933 0.5138; 0.8294 0.7474 0.5109; 0.6798 0.6492 0.7634; 0.8469 0.9193 0.7522", "Sc": "0.1490 0.4228 0.2266; 0.0041 0.4893 0.9410; 0.1618 0.7571 0.0146; 0.1548 0.7581 0.4661; 0.3421 0.0033 0.9904; 0.5098 0.2600 0.9952; 0.3424 0.0010 0.4935; 0.3232 0.1810 0.7333; 0.5035 0.4214 0.7340; 0.3487 0.6751 0.2442; 0.3278 0.4905 0.4752; 0.3220 0.6615 0.7344; 0.6778 0.9931 0.9955; 0.8238 0.4175 0.2186; 0.8425 0.7418 0.9921; 0.6742 0.6654 0.2439", "B": "0.1632 0.4228 0.7022; 0.9458 0.6478 0.2799; 0.7899 0.3871 0.7876; 0.6074 0.5212 0.0275", "N": "0.0022 0.0037 0.2064; 0.1651 0.2325 0.2163; 0.9909 0.1713 0.4620; 0.1423 0.4157 0.4442; 0.0023 0.0164 0.7093; 0.1427 0.2876 0.6981; 0.0068 0.1709 0.9531; 0.1790 0.4105 0.0005; 0.9720 0.5393 0.2024; 0.1857 0.7763 0.2334; 0.9732 0.6541 0.4391; 0.1552 0.9390 0.4576; 0.0439 0.5066 0.7040; 0.1560 0.7668 0.7002; 0.0079 0.6642 0.9366; 0.1614 0.9305 0.9543; 0.3492 0.0087 0.2326; 0.5076 0.2461 0.2227; 0.3333 0.1886 0.4751; 0.5261 0.4114 0.4714; 0.3407 0.9929 0.7187; 0.5165 0.2458 0.7143; 0.3288 0.1801 0.9540; 0.5060 0.4454 0.9584; 0.3463 0.4892 0.2308; 0.5168 0.7675 0.1989; 0.3473 0.6722 0.4771; 0.5252 0.9048 0.4688; 0.3025 0.4724 0.6997; 0.5202 0.7379 0.7169; 0.3384 0.6596 0.9777; 0.5086 0.8995 0.9461; 0.6801 0.9959 0.2213; 0.8367 0.2346 0.2015; 0.6730 0.1614 0.4640; 0.8347 0.4130 0.4448; 0.6779 0.9976 0.7133; 0.8226 0.2669 0.7097; 0.6797 0.1656 0.9522; 0.8288 0.3909 0.9360; 0.6393 0.4944 0.1775; 0.8614 0.7482 0.2195; 0.6729 0.6565 0.4684; 0.8430 0.9137 0.4676; 0.7076 0.4848 0.7144; 0.8364 0.7458 0.7151; 0.6535 0.6387 0.9709; 0.8574 0.9178 0.9520"}}, "notes_on_the_results": {"doubts": ["The methods disagree widely on the wurtzite phase's d33 with its plane clamped, in pm/V: from 21.9 to 36.65."]}, "run_times": ["one phase's search with PET-MAD, and its r²SCAN+rVV10 relaxations in our DFT code, 2 runs (96 atoms): 232 to 321 s each on 8 vCPUs (AMD EPYC).", "one phase's r²SCAN+rVV10 relaxations in our DFT code as a clamped film, with starts and steps from PET-MAD (96 atoms): 98 s on 8 vCPUs (AMD EPYC).", "r²SCAN+rVV10 relaxations and responses to fields and strains, for 1 phase, in our DFT code (96 atoms): 770 s on 16 vCPUs (Intel Xeon).", "the phases relaxed again in r²SCAN, in our DFT code, with steps from PET-MAD (96 atoms): 85 s on 8 vCPUs (AMD EPYC).", "r²SCAN relaxations and responses to fields and strains, for 1 phase, in our DFT code (96 atoms): 545 s on 16 vCPUs (AMD EPYC).", "the phases relaxed again in PBEsol, in our DFT code, with steps from PET-MAD (96 atoms): 62 s on 8 vCPUs (AMD EPYC).", "PBEsol relaxations and responses to fields and strains, for 1 phase, in our DFT code (96 atoms): 535 s on 16 vCPUs (AMD EPYC).", "the phases relaxed again in LDA, in our DFT code, with steps from PET-MAD (96 atoms): 87 s on 8 vCPUs (AMD EPYC).", "LDA relaxations and responses to fields and strains, for 1 phase, in our DFT code (96 atoms): 734 s on 16 vCPUs (Intel Xeon).", "HSE06 single points in our DFT code, with a search for lower electronic states (96 atoms): 11 s on one H200."]}